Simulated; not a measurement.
{"material": "amorphous Ge₁₇Se₆₈Te₁₅", "nominal_atomic_percent": {"Ge": 17.0, "Se": 68.0, "Te": 15.0}, "how_its_cells_were_made": "A learned potential (a NEP) cooled 6 melts of about 100 atoms (starting temperature 1200 K) at 0.7 K/ps, under 0.3 GPa, and another, PET-MAD, annealed them. VASP, in r²SCAN+rVV10 without spin, then relaxed each glass's atoms and volume at 0 K. The melts were cooled under a load, which was chosen to bring six trial glasses near their measured densities. So fast a quench leaves more disorder than a real glass has, and the composition may really crystallise or unmix.", "cell": "Number 3 of 6. One cell's values scatter about the glass's.", "atoms_in_the_cell": {"Ge": 17, "Se": 68, "Te": 15}, "structure": {"method": "A learned potential's quench, last relaxed in r²SCAN+rVV10 by our DFT code.", "cubic_cell_side_angstrom": 14.647, "positions_angstrom": {"Ge": [[13.65, 6.04, 1.88], [11.75, 13.11, 0.77], [11.07, 13.68, 7.93], [3.32, 8.14, 11.36], [13.17, 3.07, 3.56], [4.56, 13.09, 3.37], [8.34, 5.29, 7.25], [0.49, 8.19, 4.44], [10.07, 4.81, 13.18], [4.37, 6.06, 13.92], [10.95, 0.29, 4.82], [6.43, 4.84, 1.83], [2.2, 3.02, 4.35], [2.69, 10.68, 3.19], [5.06, 4.4, 8.26], [4.63, 1.88, 2.86], [12.45, 6.68, 12.88]], "Se": [[2.17, 6.57, 10.02], [0.18, 1.78, 4.67], [1.86, 13.31, 14.5], [12.31, 4.32, 12.57], [8.41, 4.17, 11.62], [11.29, 1.75, 2.99], [8.53, 5.89, 1.56], [12.61, 4.93, 4.95], [8.1, 9.3, 0.71], [11.99, 14.56, 13.54], [12.6, 0.22, 6.54], [10.15, 7.19, 13.28], [11.75, 6.37, 3.28], [5.37, 7.14, 12.04], [7.06, 3.3, 7.56], [10.55, 5.01, 8.07], [0.71, 0.97, 8.75], [11.57, 13.69, 10.24], [4.77, 14.58, 1.51], [13.6, 13.43, 2.26], [2.87, 3.65, 7.67], [0.68, 3.26, 11.13], [4.97, 10.9, 2.55], [8.96, 0.14, 7.88], [14.08, 9.97, 3.27], [2.27, 12.86, 4.03], [10.21, 6.45, 9.92], [7.55, 11.17, 10.39], [2.31, 4.94, 5.79], [8.19, 7.94, 4.67], [1.06, 10.08, 1.58], [3.82, 11.74, 11.8], [1.06, 6.39, 3.0], [13.6, 7.81, 11.18], [4.3, 1.64, 10.21], [9.66, 13.54, 1.86], [0.16, 12.13, 13.38], [2.04, 5.53, 13.77], [3.44, 13.35, 8.12], [2.05, 8.9, 13.22], [5.01, 3.86, 10.61], [11.36, 11.56, 6.89], [10.46, 12.75, 3.96], [6.04, 0.43, 9.16], [3.84, 1.46, 5.08], [0.41, 9.48, 7.94], [13.71, 3.73, 1.34], [13.77, 7.49, 0.04], [2.76, 8.89, 4.8], [9.47, 3.88, 0.65], [3.8, 10.41, 13.74], [4.99, 6.41, 2.89], [9.12, 1.38, 5.83], [4.92, 7.7, 0.93], [6.15, 13.78, 5.03], [10.3, 8.55, 5.52], [8.29, 5.61, 4.9], [12.76, 11.69, 10.54], [6.79, 2.84, 3.06], [5.32, 6.63, 7.43], [11.71, 10.78, 0.07], [5.96, 10.68, 7.4], [3.86, 11.38, 6.78], [7.62, 11.32, 14.33], [5.55, 4.07, 14.4], [2.93, 3.35, 2.1], [7.39, 7.02, 8.59], [3.72, 10.06, 10.0]], "Te": [[10.36, 9.71, 1.93], [9.69, 1.03, 13.88], [0.42, 0.42, 0.96], [9.51, 9.89, 7.61], [0.65, 12.25, 10.78], [11.6, 8.58, 9.66], [7.52, 11.76, 5.54], [2.56, 8.05, 7.98], [9.21, 11.24, 12.3], [2.16, 3.04, 13.19], [7.52, 13.81, 10.86], [9.26, 1.79, 11.2], [0.42, 0.6, 11.33], [13.67, 7.84, 6.59], [0.88, 13.36, 7.69]]}}, "density": {"method": "The volume that VASP's r²SCAN+rVV10 gave after the learned potential's quench.", "known_error": "It was about 4% under the measured density in 32 chalcogenide glasses and films.", "g_per_cm3": 4.5}, "thermal_conductivity": {"method": "Calculated by the harmonic theory of Allen and Feldman, in r²SCAN+rVV10 without spin, by our plane-wave PAW DFT code. That relaxed the cell's atoms again at its volume, to 0.003 eV/Å, and found its force constants by perturbation theory, at 300 eV and Γ. They were interpolated to 4×4×4 wavevectors, with the long-ranged forces of the Born charges. A mode's diffusivity sums its couplings to the others by the heat flux, and we gave that sum's delta function a Gaussian's standard deviation of 0.35 meV, which is four spacings of the lower half of the modes. The modes have Bose–Einstein statistics, and the structure is frozen at every temperature. Anharmonicity, the long free paths of sound waves, any electrons' heat and a film's interfaces are left out.", "known_error": "It usually reads low, and it failed its check on changes. For about 35 chalcogenide glasses and films at room temperature, it gave a median of about 0.75 of the measured value, and 0.6 to 1.15 for eight in ten. Most bulk selenides read about 0.7, as did Ge₂Sb₂Te₅, the best-measured film, while one laboratory's films and two Te-rich glasses mostly read high. It followed the changes among bulk Ge–Ga–Se glasses, but among like tellurides it did worse than assuming none. Other temperatures are unchecked, and many such glasses soften or crystallise below 600 K.", "at_300_k_w_per_m_k": 0.129, "along_x_y_and_z_at_300_k_w_per_m_k": [0.122, 0.128, 0.138], "by_temperature_w_per_m_k": {"100 K": 0.119, "150 K": 0.125, "200 K": 0.127, "250 K": 0.129, "300 K": 0.129, "400 K": 0.13, "500 K": 0.13, "600 K": 0.131}, "notes_on_the_results": {"cautions": ["It had an imaginary mode of 5.5 cm⁻¹ at Γ, and was pushed along that and relaxed again."]}}, "dielectric_response": {"method": "Perturbation theory in r²SCAN+rVV10 by our DFT code, on one shifted k-point, with the ions' part from the harmonic modes at Γ. One soft mode can dominate that part in a cell.", "known_error": "These weren't checked against measurements, and defect levels in a quenched cell's gap can inflate them. In 99 chalcogenide cells the electronic constant was a median 6% above that of a method in VASP, and the static one 9%.", "electronic_dielectric_constant": 7.89, "static_dielectric_constant": 10.7, "mean_born_charges_e": {"Ge": 2.46, "Se": -0.78, "Te": 0.77}}, "run_times": ["r²SCAN+rVV10 relaxation, perturbation theory with a field and Allen–Feldman sums in our DFT code (100 atoms): 2,148 s on 16 vCPUs (AMD EPYC)."]}